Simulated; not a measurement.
{"material": "amorphous In₂O₃", "defect": "Ge in place of In", "method": "These results are calculated by density functional theory, in the hybrid HSE06 unless a key names another functional. The film is modelled by 6 periodic cells, with no surface, which were chosen from 8 for a low energy and a wide gap. First the learned potential PET-MAD-S 1.6 quenched them from the melt at about 60 K/ps, with springs to keep hot anions from pairing. r²SCAN then aged each by keeping whichever of over 100 local disturbances lowered it, and r²SCAN+rVV10 relaxed it to zero stress. Plain r²SCAN then relaxed its atoms once more. Each site is a random In atom of a cell. The film only relaxes about the defect, and isn't melted or annealed with it, so an impurity that was there during growth may be bonded otherwise. Our plane-wave PAW DFT code relaxed each charge at fixed volume and spin, first in r²SCAN (500 eV) from distorted starts and from the neighbouring charges' structures, and then in HSE06 (450 eV) from the best of those, at the k-point (¼, ¼, ¼), with Γ too for the band edges. Spin–orbit coupling and zero-point motion are left out. Charged cells have Kumagai and Oba's correction, and vertical levels that of Gake et al., both in our own code, with the film's dielectric constants from perturbation theory in r²SCAN, at Γ in one to three of its cells.", "known_error": "In our tests, mostly on vacancies, H and main-group guests in oxides and nitrides, a site's thermodynamic level in HSE06 moved by 0.05 eV in VASP at the same structures (root mean square), by 0.2 in a cell four times as large, and by 0.2 with 60% more starts, which moved a mean of six sites by 0.1. Most hardly moved, and a few by 1 eV or more. Those starts moved HSE06's vertical levels by 0.4 eV, and formation energies in both HSE06 and r²SCAN by 0.2, apart from two sites in Si₃N₄. Where we compared them, HSE06's gaps of such cells lay from about 1.5 eV under measured ones (SiO₂ and AlN) to about 1 over (Nb₂O₅), so whether a level near an edge is in a real film's gap isn't settled.", "check_against_measurements": "In HSE06, eleven vertical levels in amorphous oxides were 0.9 eV from measured absorption, photoemission and detrapping energies (root mean square), which misses our bar of 0.6, though an absorption also has the attraction that these leave out. The error in a change was 1.2 eV, against 2.1 for predicting none. HSE06's thermodynamic levels in two silicate glasses failed against redox potentials in melts: under 80% of pairs were in order, and changes were worse than predicting none. A melt compensates each charge and these cells don't, and the errors follow the defect's charge, by about 1 eV for each unit.", "definitions": "A level is the Fermi level at which two relaxed charges are equal in energy, whatever barrier lies between them. A vertical level keeps the atoms of its first charge, and has no attraction between electron and hole. Each method's edges are its own highest filled and lowest empty levels of the same cell with nothing added. They can be tail states, and they and the film's own traps can lie on the miscoordinated atoms that a fast quench leaves. U is the level at which a charge gains an electron less that at which it loses one. It is given only at sites where every carrier is on or beside the defect, and the spin on the Ge changes in both steps with no bond between anions made or broken, so its mean needn't be the difference of the mean levels. A carrier counts as spread if under about half of it lies in a sphere of 15 atoms' volume. So small a cell can't hold a shallow, hydrogen-like state. A state with no unpaired electron is spin-restricted. Each method has its own state of each charge, which is the lowest that it found, except that one with a spread carrier has to be 0.7 eV lower to count, and one with a carrier trapped elsewhere 0.5 eV. Charges that weren't tried can be lower, as the film itself can trap further carriers. A bond is any contact within 0.45 Å of the covalent radii's sum that no third atom bridges at over 80°. Formation energies have the Fermi level at the method's own valence edge, and exchange atoms with Ge and tetragonal In. They leave out what the glass itself gained, where undoing the defect shows a gain. If the Ge held all the change, its formal valence would be the charge plus 3. An atom's spin or share is that in its Voronoi cell.", "charges_tried": ["+1", "0", "−1"], "site": "3 of 6", "place_angstrom": [3.22, 5.49, 10.63], "bonds_of_the_In_that_was_there_in_r2scan": "O at 2.09, O at 2.10, O at 2.14, O at 2.15, O at 2.20 Å", "the_host_cells_atoms_by_number_of_bonds_in_r2scan": {"In": {"5": 12, "6": 27, "7": 3}, "O": {"3": 9, "4": 54}}, "structure_before_relaxing_made_from_the_r2scan_host": {"lattice_angstrom": [[11.157, -0.24, 0.018], [-0.244, 11.034, -0.193], [0.017, -0.194, 11.084]], "positions_angstrom": {"In1": [0.47, 8.95, 3.51], "In2": [3.55, 8.64, 10.26], "In3": [1.09, 5.48, 7.4], "In4": [9.21, 4.5, 9.95], "In5": [7.95, 6.46, 6.85], "In6": [1.01, 10.67, 9.83], "In7": [0.74, 6.39, 1.38], "In8": [0.86, 4.03, 4.41], "In9": [8.56, 1.21, 9.35], "In10": [11.67, 1.39, 7.48], "In11": [6.11, 6.5, 10.21], "In12": [6.25, 3.25, 8.93], "In13": [3.61, 3.58, 2.26], "In14": [5.99, 6.28, 3.59], "In15": [4.14, 3.35, 5.49], "In16": [9.55, 10.64, 0.84], "In17": [5.46, 0.88, 3.47], "In18": [9.49, 3.65, 6.98], "In19": [9.84, 6.18, 4.03], "In20": [6.58, 3.97, 1.04], "In21": [2.51, 0.36, 5.22], "In22": [7.52, 0.49, 6.23], "In23": [6.46, 9.7, 0.56], "In24": [8.75, 7.3, 1.02], "In25": [5.17, 8.95, 5.55], "In26": [7.95, 8.87, 3.91], "In27": [1.12, 2.9, 10.88], "In28": [4.37, 0.89, 0.36], "In29": [7.74, 9.24, 8.67], "In30": [1.61, 0.7, 2.09], "In31": [5.0, 0.0, 8.32], "In32": [10.63, 7.41, 9.22], "In33": [4.6, 6.03, 7.37], "In34": [2.7, 6.57, 4.72], "In35": [7.37, 3.56, 4.64], "In36": [2.17, 9.01, 7.15], "In37": [3.51, 8.71, 2.14], "In38": [9.76, 3.06, 2.04], "In39": [10.11, 0.87, 4.12], "In40": [3.2, 2.87, 8.47], "In41": [10.21, 9.56, 6.38], "O42": [4.48, 7.74, 3.77], "O43": [10.48, 7.41, 2.28], "O44": [2.34, 7.29, 11.41], "O45": [11.59, 2.15, 3.17], "O46": [0.45, 10.48, 7.79], "O47": [2.77, 2.06, 6.6], "O48": [2.87, 4.49, 3.97], "O49": [7.67, 5.64, 0.16], "O50": [9.03, -0.25, 7.83], "O51": [0.63, 6.06, 5.23], "O52": [3.76, 10.48, 6.22], "O53": [8.0, 10.67, 10.46], "O54": [8.98, 1.17, 2.35], "O55": [1.64, 1.67, 9.26], "O56": [5.71, 4.85, 5.12], "O57": [0.26, 1.12, 0.41], "O58": [8.79, 10.46, 4.99], "O59": [6.82, 1.4, 8.03], "O60": [1.27, 7.44, 8.21], "O61": [9.19, 7.98, 7.71], "O62": [7.86, 4.43, 8.14], "O63": [9.8, 8.12, 4.79], "O64": [3.57, 1.82, 3.9], "O65": [5.04, 8.04, 0.63], "O66": [2.92, 9.96, 8.8], "O67": [5.2, 10.19, 10.09], "O68": [8.83, 2.22, 5.49], "O69": [5.4, 2.26, 1.7], "O70": [1.91, 7.46, 2.98], "O71": [3.68, 7.68, 6.34], "O72": [5.12, 5.07, 2.12], "O73": [2.73, 2.16, 1.0], "O74": [2.94, 5.16, 6.44], "O75": [2.05, 4.72, 1.01], "O76": [7.92, 3.87, 2.69], "O77": [4.59, 1.72, 9.54], "O78": [6.85, 7.59, 5.31], "O79": [4.83, 3.87, 7.57], "O80": [2.47, 10.46, 0.33], "O81": [7.9, 6.83, 2.96], "O82": [4.1, 6.83, 9.28], "O83": [-0.35, 10.62, 2.59], "O84": [10.3, 5.34, 8.24], "O85": [6.23, 9.78, 7.26], "O86": [6.24, 10.34, 4.36], "O87": [10.07, 2.36, 8.57], "O88": [10.81, 4.73, 2.88], "O89": [7.68, 2.82, 10.48], "O90": [2.0, 4.4, 9.26], "O91": [10.4, 3.61, 0.18], "O92": [8.73, 5.08, 5.48], "O93": [10.6, 9.11, 10.46], "O94": [0.36, 3.59, 6.43], "O95": [6.38, 6.82, 8.09], "O96": [7.57, 8.02, 10.38], "O97": [6.04, 2.02, 5.14], "O98": [8.12, 9.28, 1.8], "O99": [5.14, -0.52, 1.96], "O100": [1.11, 9.32, 5.44], "O101": [5.18, 4.52, 10.42], "O102": [0.42, 0.77, 5.58], "O103": [10.32, 6.18, 10.9], "O104": [2.32, 10.29, 3.16], "Ge105": [3.22, 5.49, 10.63]}}, "gap_in_hse06_ev": 2.2, "gap_in_r2scan_ev": 1.2, "levels": [{"charges": "+1/0", "above_valence_edge_in_hse06_ev": null, "below_conduction_edge_in_hse06_ev": null, "notes_on_hse06": ["Here there is no value, as a carrier is spread over the cell at charge 0."]}, {"charges": "0/−1", "above_valence_edge_in_hse06_ev": null, "below_conduction_edge_in_hse06_ev": null, "notes_on_hse06": ["Here there is no value, as a carrier is spread over the cell at charge 0 and −1."]}], "states_in_hse06": [{"charge": "+1", "unpaired_electrons": 0, "lowest_of_the_charges_tried_at_fermi_levels": "throughout the gap", "formation_energy_in_r2scan_ev": -2.06, "correction_included_in_hse06_ev": 0.04, "bonds_of_the_added_Ge": "O at 1.79, O at 1.80, O at 1.81, O at 1.89, O at 1.93 Å", "unpaired_electrons_tried_in_either_method": [0], "starts": {"HSE06": 1, "r²SCAN": 7}, "largest_force_ev_per_angstrom": 0.021, "relaxed_positions_of_atoms_that_moved_over_0.15_angstrom": {"In2": [3.41, 8.68, 10.33], "In3": [1.07, 5.55, 7.2], "In8": [0.95, 4.06, 4.28], "In11": [5.83, 6.43, 10.35], "In12": [6.32, 3.12, 8.75], "In13": [3.68, 3.97, 1.82], "In20": [6.74, 3.84, 1.13], "In29": [7.66, 9.12, 8.71], "In34": [2.75, 6.59, 4.56], "In37": [3.62, 8.92, 2.32], "O44": [1.98, 7.09, 10.91], "O48": [2.9, 4.57, 3.69], "O49": [7.47, 5.55, 0.07], "O50": [8.91, -0.41, 7.78], "O51": [0.71, 6.11, 5.07], "O60": [1.13, 7.48, 8.0], "O61": [9.11, 7.87, 7.78], "O64": [3.62, 1.82, 4.06], "O65": [4.78, 8.12, 0.68], "O67": [5.1, 10.25, 10.18], "O70": [1.98, 7.57, 2.78], "O72": [5.38, 5.1, 2.14], "O74": [2.98, 5.13, 6.24], "O75": [1.95, 4.85, 0.65], "O82": [3.9, 6.82, 9.29], "O85": [6.05, 9.55, 7.48], "O87": [10.06, 2.23, 8.44], "O90": [2.07, 4.66, 9.04], "O94": [0.41, 3.66, 6.3], "O95": [6.29, 6.61, 8.21], "O96": [7.32, 7.96, 10.47], "O101": [4.4, 4.76, 10.73], "O102": [0.51, 0.89, 5.49], "O103": [10.11, 6.18, 10.89], "Ge105": [2.86, 5.62, 10.32]}}, {"charge": "0", "unpaired_electrons": 1, "carriers": "some spread over the cell", "bonds_of_the_added_Ge": "O at 1.79, O at 1.80, O at 1.81, O at 1.89, O at 1.93 Å", "atoms_with_most_spin": [{"atom": "In37", "spin": 0.02, "from_the_added_atom_angstrom": 4.4, "bonds": "O at 2.10, O at 2.12, O at 2.17, O at 2.18, O at 2.20 Å"}], "other_minima": [{"uncorrected_energy_over_this_in_hse06_ev": 0.3, "unpaired_electrons": 1}], "unpaired_electrons_tried_in_either_method": [1], "starts": {"HSE06": 3, "r²SCAN": 11}, "largest_force_ev_per_angstrom": 0.018, "relaxed_positions_of_atoms_that_moved_over_0.15_angstrom": {"In2": [3.42, 8.67, 10.33], "In3": [1.07, 5.55, 7.2], "In8": [0.96, 4.06, 4.28], "In11": [5.83, 6.43, 10.36], "In12": [6.32, 3.13, 8.78], "In13": [3.68, 3.98, 1.82], "In20": [6.75, 3.84, 1.14], "In34": [2.75, 6.59, 4.56], "In37": [3.62, 8.92, 2.32], "O44": [1.99, 7.09, 10.91], "O48": [2.91, 4.57, 3.69], "O49": [7.48, 5.55, 0.08], "O50": [8.92, -0.4, 7.8], "O51": [0.71, 6.11, 5.07], "O60": [1.13, 7.48, 8.0], "O64": [3.6, 1.81, 4.06], "O65": [4.79, 8.11, 0.68], "O70": [1.98, 7.57, 2.78], "O72": [5.39, 5.1, 2.15], "O74": [2.98, 5.13, 6.25], "O75": [1.95, 4.86, 0.66], "O82": [3.89, 6.81, 9.28], "O85": [6.07, 9.58, 7.46], "O87": [10.07, 2.24, 8.45], "O90": [2.07, 4.65, 9.05], "O95": [6.3, 6.62, 8.22], "O96": [7.33, 7.96, 10.48], "O101": [4.4, 4.76, 10.73], "O102": [0.5, 0.89, 5.5], "O103": [10.12, 6.18, 10.89], "Ge105": [2.86, 5.62, 10.32]}}, {"charge": "−1", "unpaired_electrons": 0, "carriers": "some spread over the cell", "bonds_of_the_added_Ge": "O at 1.79, O at 1.81, O at 1.81, O at 1.89, O at 1.93 Å", "other_minima": [{"uncorrected_energy_over_this_in_hse06_ev": 0.31, "unpaired_electrons": 0}], "unpaired_electrons_tried_in_either_method": [0, 2], "starts": {"HSE06": 2, "r²SCAN": 20}, "largest_force_ev_per_angstrom": 0.014, "relaxed_positions_of_atoms_that_moved_over_0.15_angstrom": {"In2": [3.42, 8.67, 10.33], "In3": [1.07, 5.55, 7.2], "In8": [0.95, 4.05, 4.29], "In11": [5.84, 6.42, 10.36], "In12": [6.31, 3.13, 8.8], "In13": [3.69, 3.97, 1.82], "In20": [6.75, 3.84, 1.15], "In34": [2.75, 6.59, 4.56], "In37": [3.62, 8.92, 2.31], "O44": [1.99, 7.08, 10.91], "O48": [2.91, 4.56, 3.69], "O49": [7.49, 5.55, 0.09], "O50": [8.93, -0.39, 7.81], "O51": [0.7, 6.11, 5.08], "O60": [1.13, 7.48, 8.01], "O64": [3.59, 1.81, 4.06], "O65": [4.8, 8.1, 0.68], "O70": [1.98, 7.56, 2.78], "O72": [5.39, 5.1, 2.15], "O74": [2.97, 5.13, 6.26], "O75": [1.96, 4.85, 0.67], "O76": [8.05, 3.84, 2.76], "O82": [3.89, 6.8, 9.27], "O85": [6.09, 9.61, 7.43], "O87": [10.07, 2.25, 8.46], "O90": [2.05, 4.64, 9.05], "O95": [6.3, 6.64, 8.22], "O96": [7.34, 7.96, 10.47], "O101": [4.4, 4.75, 10.73], "O103": [10.13, 6.18, 10.89], "Ge105": [2.86, 5.62, 10.32]}}]}